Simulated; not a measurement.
{"formula": "La2MnN4", "space_group": "Pnma", "property": "electric field gradients and quadrupole couplings", "method": {"name": "r²SCAN", "program": "dft", "known_error": "In our tests on 74 crystals, none a known magnet or with a U, 83 quadrupole couplings lay typically 10% from the measured ones, but small ones can be far off, and in four salts with nearly degenerate d orbitals Fe's Mössbauer splittings were mostly 1.6 to 3 times too large."}, "notes": ["The gradients are for atoms at rest. Vzz is the tensor's principal value of largest size. A coupling is the size of eQVzz/h, for the isotope's tabulated quadrupole moment Q (Stone, IAEA, INDC(NDS)-0833, 2021). A site's number counts its element's sites in the structure's order.", "The gradients are those of the magnetic state, whose order, uneven filling of the orbitals or slight distortion can give a site a gradient or an asymmetry that the structure's symmetry forbids. Where it makes a site's atoms differ, the largest is given. An NQR line leaves out the hyperfine field of that order, which would split it.", "The remaining notes are on the crystal's structure and ground state.", "r²SCAN can give a metal moments that are too large, or that the real one lacks, and can choose the wrong order."], "caution": "Some of these results are doubtful; see the notes after them.", "values": {"sites": {"La1": {"Vzz_1e21_V_per_m2": -16.6, "asymmetry": 0.86, "isotope": "139La", "quadrupole_coupling_size_MHz": 82.9, "highest_NQR_line_MHz": 16.3}, "La2": {"Vzz_1e21_V_per_m2": 9.45, "asymmetry": 0.8, "isotope": "139La", "quadrupole_coupling_size_MHz": 47.1, "highest_NQR_line_MHz": 9.4}, "Mn": {"Vzz_1e21_V_per_m2": 2.46, "asymmetry": 0.17, "Vzz_axis": "at 59° to its shortest bond (to N)", "isotope": "55Mn", "quadrupole_coupling_size_MHz": 19.6, "highest_NQR_line_MHz": 5.86}, "N1": {"Vzz_1e21_V_per_m2": 1.18, "asymmetry": 0.27, "isotope": "14N", "quadrupole_coupling_size_MHz": 0.583, "highest_NQR_line_MHz": 0.476}, "N2": {"Vzz_1e21_V_per_m2": 0.79, "asymmetry": 0.42, "isotope": "14N", "quadrupole_coupling_size_MHz": 0.392, "highest_NQR_line_MHz": 0.335}, "N3": {"Vzz_1e21_V_per_m2": 0.86, "asymmetry": 0.36, "isotope": "14N", "quadrupole_coupling_size_MHz": 0.425, "highest_NQR_line_MHz": 0.357}}}, "structure": {"cell": {"a": 7.284, "b": 5.519, "c": 9.991}, "sites": [["La", "4c", 0.0115, 0.25, 0.1892], ["La", "4c", 0.347, 0.25, 0.924], ["Mn", "4c", 0.2768, 0.25, 0.5769], ["N", "4c", 0.0101, 0.25, 0.914], ["N", "4c", 0.2001, 0.25, 0.4127], ["N", "8d", 0.1827, 0.5008, 0.6466]], "relaxed_in": "r²SCAN", "starting_structure": "a calculated one from the Alexandria database"}, "ground_state": {"method": "r²SCAN", "program": "dft", "energy_above_hull_meV_per_atom": 0, "magnetic_order": "ferromagnetic"}, "notes_on_the_results": {"notes": ["By Löwdin's projections, Mn's d orbitals hold 5.44 electrons, and dxy + dx²−y² − (dxz + dyz)/2 − dz² is +0.02, with z along the axis of Vzz. These counts move charge from anions to cations, so they compare only between sites with like neighbours, and to about 0.03 electron. A positive imbalance makes Vzz more positive, but uneven p orbitals, which aren't counted, often outweigh it.", "At La1, La2, N1, N2 and N3, a coarser mesh of k-points may change the gradient by up to a quarter, or by 0.04 × 10²¹ V/m² where it is small.", "Where the asymmetry is near 1, Vzz's sign and axis say little.", "The remaining notes are on the crystal's structure and ground state.", "The ground state's Fermi level lies about 0.8 eV above a gap of about 0.4 eV, with 4 electrons between them for every 28 atoms."]}, "run_times": {"this_property": ["r²SCAN single point with electric field gradients, 2 runs (28 atoms, spin-polarised): 43 s (120 k-points) and 63 s (240 k-points) on 16 vCPUs (AMD EPYC).", "r²SCAN single point (28 atoms, 224 k-points, spin-polarised): 90 s on 16 vCPUs (AMD EPYC).", "Together these used 52 vCPU-minutes."]}}